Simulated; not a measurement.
{"property": "binding of a point defect to a dislocation", "host": "Si", "host_structure": "diamond-cubic", "dislocation": "30° Shockley partial", "burgers_vector": "1/6⟨112⟩, 2.22 Å long", "line": "⟨110⟩", "glide_plane": "{111}", "form": "glide set, with its core atoms paired along the line", "defect": "interstitial Ta", "series": ["Interstitials at the 30° Shockley partial in Si, by defect", "Interstitial Ta at the dislocations of Si, by dislocation", "Interstitial Ta at the 30° Shockley partial in diamond-cubic elements, by host"], "definition": "The defect's energy in the perfect crystal less that at its best place found at the core, each over the same cell without it, so that a positive value means attraction. The defect is defined by the atoms added and removed, and may take any shape. The main value has the Fermi level at the middle of each method's own gap, and on each side the charge that HSE06 makes stable there, among those found. The cores' own bands keep their filling.", "cell": "A periodic cell of 576 atoms, 15.4 Å long along the line, has two straight dislocations of opposite sign, joined by a ribbon of intrinsic stacking fault. Each lies 18 Å from the nearest other, and the cell was strained to cancel its mean stress, except along the line. One dislocation takes the defect.", "method": "Plane-wave PAW DFT in our DFT code, at 0 K, with no vibrations or spin–orbit coupling. Every run has a cutoff of 330 eV (the middle of its fade, and below the program's default for many elements) and Gaussian smearing of 0.01 eV. r²SCAN relaxed the structures, at its own lattice. The values in HSE06 and a dielectric-dependent r²SCAN hybrid (8.5% exact exchange, which is 1/ε∞ in r²SCAN) are single points on those. Each supercell's energy follows our DFT code's search for lower electronic states, magnetic ones included. The reference is a perfect supercell of 576 atoms with the same length along the line. Forces are under 0.02 eV/Å, at the k-point (¼, ¼, ¼). Charged cells have Kumagai and Oba's correction, with r²SCAN's static permittivity (a mean of 11.7), and the two cells are aligned by the potential at the atoms farthest from the cores. A charge counts only where our own test finds its carriers bound to the defect, and not spread through the cell or along a core. A carrier that only a hybrid's own relaxation would trap is missed.", "search": "At the core the learned potential PET-MAD made 96 relaxations, from unlike hollows and other places and from random leaps. At each charge of the main search another learned potential relaxed 76 starts. In 152 more in all, the interstitial had changed places with a near atom. DFT relaxed 24 structures: the lowest of those, and at other charges its own lowest, and some for their likeness to the crystal's best. The perfect crystal was searched likewise, with 4 in DFT.", "known_errors": "This kind of calculation missed its small check against measurements. In Si, r²SCAN binds neutral O 44% and neutral B 90% more strongly than measured, and neutral Au 53% more weakly, though measurements average over sites. A weaker check of sites, mostly against images of nitride alloys, passed with 9 of 10: in eight cases in GaN, AlN and diamond (four from one experiment) r²SCAN puts the solute on the observed side of the core, as its size alone would, and in GaN it picks the dislocation that gathers more Al, but not the one that gathers more Mg. Binding energies in other hosts, and the charge levels, are unchecked. In 15 repeats, a cell with 1.8 times the atoms changed r²SCAN's binding by 0.025 eV (3%) on average, and by up to 0.08 eV (20%) for a charged dopant in GaAs. In 5, a longer line changed it by 0.016 eV (1%) on average. In 29 random cases, two searches from different seeds, one twice as wide and neither with exchanges of atoms, gave main values within 0.05 eV in 25. For a vacancy and an interstitial in SiC they differed by 0.6 and 0.7 eV (19 and 66%). In 6 cases the energy at some charge differed by over 0.1 eV, so the other charges and the levels are less sure. On 67 bindings in 14 semiconductors, r²SCAN in VASP differed by 0.024 eV (2%) on average, and at most by 0.18 eV (43%), for Cu in InP. That leaves out five in which VASP ended in another spin state, and those in which it gave no value. In 58 tests of r²SCAN, PBEsol and RPBE on small cells, these settings gave forces within 0.5% of those at 600 eV with the default cores.", "charge": {"at_the_core": 1, "in_the_perfect_crystal": 0}, "binding_energy_eV": {"r²SCAN": 0.22, "HSE06": 0.32, "dielectric-dependent r²SCAN hybrid": 0.27}, "agreement": "All find attraction. They span 0.10 eV, or 37% of their mean size.", "by_charge": {"+2": {"r²SCAN at the core": "10 Si at 2.45–2.79 Å, 3.0 μB, but not stable while the clean core is neutral, so the core itself may hold these carriers", "r²SCAN in the perfect crystal": "10 Si at 2.49–2.79 Å, 3.0 μB"}, "+1": {"r²SCAN at the core": "10 Si at 2.44–2.98 Å, 0.0 μB", "r²SCAN in the perfect crystal": "10 Si at 2.45–2.86 Å, 0.0 μB", "binding_eV": {"r²SCAN": 0.34, "HSE06": 0.34}}, "0": {"r²SCAN at the core": "10 Si at 2.41–2.89 Å, 1.0 μB", "r²SCAN in the perfect crystal": "10 Si at 2.45–2.81 Å, 1.0 μB", "binding_eV": {"r²SCAN": 0.24, "HSE06": 0.26}}, "−1": {"r²SCAN at the core": "10 Si at 2.40–2.91 Å, 0.0 μB", "r²SCAN in the perfect crystal": "10 Si at 2.46–2.77 Å, 0.0 μB", "binding_eV": {"r²SCAN": 0.16, "HSE06": 0.19}}, "−3": {"r²SCAN at the core": "leaves electrons in a band", "r²SCAN in the perfect crystal": "not calculated"}}, "charge_levels": {"about": "Transitions between the charges that count, in eV above the perfect crystal's valence edge, so with no shallow, hydrogen-like ones. HSE06 has only the charges that r²SCAN makes stable in or near its gap, at the core or in the crystal. The core's are given only within the window in which the clean core stays neutral, as judged by the clean array's bands and by opening a bond to trap two carriers.", "r²SCAN": {"crystal's_gap": 0.77, "in_the_perfect_crystal": {"+2/+1": 0.13, "+1/0": 0.27, "0/−1": 0.65}, "window": [0.14, 0.73], "at_the_core": {"+1/0": 0.37}, "binding_eV_with_the_Fermi_level_at_the_window's_ends": [0.34, 0.16]}, "HSE06": {"crystal's_gap": 1.15, "in_the_perfect_crystal": {"+2/+1": 0.38, "+1/0": 0.55, "0/−1": 0.98}, "window": [0.16, 1.11], "at_the_core": {"+1/0": 0.63, "0/−1": 1.06}, "binding_eV_with_the_Fermi_level_at_the_window's_ends": [0.12, 0.19]}}, "by_place": {"about": "r²SCAN's binding at each unlike place that it relaxed, with the charge +1 there and in the perfect crystal.", "columns": ["x from the core's middle (Å)", "y", "the clean site's volume (% over the crystal's)", "nearest atoms", "binding (eV)"], "rows": [[-2.9, -1.8, 2.3, "10 Si at 2.44–2.98 Å", 0.34], [0.5, -1.6, 3.5, "8 Si at 2.38–2.91 Å", 0.33], [0.5, -4.0, 3.0, "9 Si at 2.43–2.94 Å", 0.3], [-0.5, -0.9, 3.7, "9 Si at 2.45–3.01 Å", 0.26], [0.5, -1.7, 4.5, "9 Si at 2.38–2.94 Å", 0.12]]}, "structures_in_r²SCAN": {"about": "Of the main states. Atoms are given in Å from the guest, with z along the line, and at the core y normal to {111}. The crystal's nearest neighbours are 2.36 Å apart. An interstitial's clean site is the six nearest atoms of the clean cell. A Löwdin charge depends on its basis, and suits only a comparison of the two places.", "clean_core": {"period_ang": 7.7, "in_7.70_ang_of_line": {"rings_of_3_4_5_or_7_atoms": {"5": 3}, "atoms_without_their_four_usual_neighbours": {}}, "shortest_and_longest_bonds_ang": {"Si–Si": [2.31, 2.46]}, "least_and_greatest_bond_angle_deg": [90, 126]}, "at_the_core": {"ang_from_the_core's_middle": 3.4, "side": "away from the extra half-plane (stretched)", "clean_site's_Voronoi_volume_percent_over_the_crystal's": 2.3, "electron's_potential_energy_at_the_clean_site_over_the_far_atoms'_eV": -0.08, "nearest_atoms": "10 Si at 2.44–2.98 Å", "host_atoms_that_moved_over_0.3_bonds": 0, "Lowdin_charge_e": 0.24, "moment_added_to_the_cell_muB": 0.0, "charge_correction_eV": 0.06, "atoms": ["Ta 0.00 0.00 0.00", "Si 1.08 -0.73 -2.05", "Si -2.33 -0.77 -0.23", "Si -0.26 2.47 -0.42", "Si 1.19 1.59 1.69", "Si -0.87 -1.53 1.97", "Si 1.40 -0.73 2.21", "Si 2.40 -1.46 0.24", "Si -1.16 -1.60 -2.11", "Si -2.45 1.62 -0.30", "Si 0.88 1.65 -2.32", "Si 3.00 2.61 0.55"]}, "in_the_perfect_crystal": {"nearest_atoms": "10 Si at 2.45–2.81 Å", "host_atoms_that_moved_over_0.3_bonds": 0, "Lowdin_charge_e": 0.03, "moment_added_to_the_cell_muB": 1.0, "guest's_Hirshfeld_moment_muB": 0.33, "relaxation_volume_from_the_cell's_pressure_ang3": 6.5, "atoms": ["Ta 0.00 0.00 0.00", "Si 1.13 -0.79 2.03", "Si -2.32 -0.80 0.05", "Si -0.03 2.46 0.05", "Si 1.19 -0.84 -2.05", "Si 1.13 1.55 -1.95", "Si -1.09 -1.58 -1.95", "Si 2.24 -1.58 -0.03", "Si -2.29 1.62 0.01", "Si -1.15 -1.62 1.99", "Si 1.14 1.62 1.99"]}}, "run_times": ["r²SCAN relaxation of the host alone in the dipole's cell, with a search for lower electronic states, in our DFT code (576 atoms): 293 s on 32 vCPUs (AMD EPYC).", "a search of a defect's sites and shapes, with the learned potential PET-MAD, 2 runs (576 atoms): 142 to 337 s each on 16 vCPUs (AMD EPYC, Intel Xeon).", "r²SCAN relaxation of the defect in the dipole's cell, with a search for lower electronic states, in our DFT code, 24 runs (577 atoms): 47 to 81 s each on one H100.", "relaxations with a learned potential, and not DFT, 18 runs (577 atoms): 5 to 18 s each on one shared H100.", "HSE06 single point of the defect in the dipole's cell, with a search for lower electronic states, in our DFT code, 4 runs (577 atoms): 57 to 78 s each on one H100.", "HSE06 single point of the host alone in the dipole's cell, with a search for lower electronic states, in our DFT code (576 atoms): 46 s on one H100.", "r²SCAN relaxation of carriers that the clean core traps, in the dipole's cell, with a search for lower electronic states, in our DFT code, 2 runs (576 atoms): 335 to 360 s each on 32 vCPUs (AMD EPYC).", "dielectric-dependent r²SCAN hybrid single point of the defect in the dipole's cell, with a search for lower electronic states, in our DFT code (577 atoms): 86 s on one H100.", "dielectric-dependent r²SCAN hybrid single point of the host alone in the dipole's cell, with a search for lower electronic states, in our DFT code (576 atoms): 57 s on one H200.", "r²SCAN relaxation of the host alone in the perfect supercell, with a search for lower electronic states, in our DFT code (576 atoms): 321 s on 32 vCPUs (AMD EPYC).", "r²SCAN relaxation of the defect in the perfect supercell, with a search for lower electronic states, in our DFT code, 4 runs (577 atoms): 45 to 161 s each on one H100.", "HSE06 single point of the defect in the perfect supercell, with a search for lower electronic states, in our DFT code, 4 runs (577 atoms): 57 to 156 s each on one H100.", "HSE06 single point of the host alone in the perfect supercell, with a search for lower electronic states, in our DFT code (576 atoms): 47 s on one H100.", "dielectric-dependent r²SCAN hybrid single point of the defect in the perfect supercell, with a search for lower electronic states, in our DFT code (577 atoms): 93 s on one H100.", "dielectric-dependent r²SCAN hybrid single point of the host alone in the perfect supercell, with a search for lower electronic states, in our DFT code (576 atoms): 56 s on one H200."]}